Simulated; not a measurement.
{"formula": "Ag5CoF8", "space_group": "I-4", "property": "band gap and magnetic moments under pressure", "method": {"name": "r²SCAN+U (U = 2.3 eV on Co), from cells of slightly less and more volume with the shape and atoms relaxed, at 0 K", "program": "dft", "known_error": "In our tests of r²SCAN on nine mostly stiff crystals without moments, the gap's dE/d ln V was on average 1.0 eV from the measured one and its dE/dP 7 meV per GPa, though a soft crystal's error per GPa can be many times that, and those tests say nothing of a magnet's slopes."}, "notes": ["The remaining notes are on the crystal's structure and ground state.", "r²SCAN+U can choose the wrong magnetic order, or give one to a crystal that really has none."], "caution": "Some of these results are doubtful; see the notes after them.", "structure": {"cell": {"a": 6.798, "c": 7.908}, "sites": [["Ag", "2a", 0, 0, 0], ["Ag", "8g", 0.0795, 0.2555, 0.6388], ["Co", "2c", 0, 0.5, 0.25], ["F", "8g", 0.0562, 0.2203, 0.3138], ["F", "8g", 0.0568, 0.3055, 0.9787]], "relaxed_in": "r²SCAN+U (U = 2.3 eV on Co)", "starting_structure": "a calculated one from the Alexandria database"}, "values": {"gap_slope_with_pressure_meV_per_GPa": 4.9, "gap_slope_with_log_volume_eV": -0.27, "least_direct_gap_slope_with_log_volume_eV": -0.74, "log_moment_slope_with_log_volume": 0.01, "hydrostatic_bulk_modulus_GPa": 54.7}, "ground_state": {"method": "r²SCAN+U", "program": "dft", "energy_above_hull_meV_per_atom": 40, "band_gap_eV": 0.58, "magnetic_order": "ferromagnetic"}, "notes_on_the_results": {"notes": ["With 2% less and more volume (steps of 0.02 in ln V), and the shape and atoms relaxed, in the same magnetic order, the pressure changes by +1.18 and −1.01 GPa, which is a bulk modulus of 54.7 GPa. Each 1% of volume changes a by 0.22% and c by 0.55%.", "The r²SCAN+U gap changes by +4 meV when squeezed and by −7 meV when stretched, so dE/d ln V is −0.27 eV and dE/dP is 4.9 meV per GPa.", "The least direct gap changes by +11 meV when squeezed and by −18 meV when stretched, so its dE/d ln V is −0.74 eV and its dE/dP is 13.5 meV per GPa. The two sides differ, so that slope is rough.", "The integral of the spin density's size, which is 0.30 μB per atom, changes by −0.02% when squeezed and by +0.01% when stretched, so d ln m/d ln V is 0.01. The net moment doesn't change.", "Its elastic constants didn't settle whether the structure is mechanically stable, and these results are for it with its symmetry kept.", "A slope of under 1 eV in the volume is within the method's error, so even its sign is unsure.", "The remaining notes are on the crystal's structure and ground state.", "The crystal's relaxation moved far from the starting structure.", "The crystal has moments on Ag, which has no U, and in our tests on such compounds the gap in r²SCAN+U was typically a third of HSE06's."]}, "run_times": {"this_property": ["r²SCAN+U relaxation in a fixed cell, 5 runs (14 atoms, 192 k-points, spin-polarised): from 20 s (2 steps) to 42 s (5 steps) on 16 vCPUs (AMD EPYC), summing to 2.5 min.", "r²SCAN+U single point with band energies, 3 runs (14 atoms, 192 k-points, bands at 37 k-points, spin-polarised): 20 to 27 s each on 16 vCPUs (AMD EPYC), summing to 72 s.", "Together these used 59 vCPU-minutes."]}}